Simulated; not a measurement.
{"formula": "Sr2ZnBiP", "space_group": "P2_1/m", "property": "point defect", "of": {"defect": "Sr vacancy", "site": ["Sr", "2e", 0.1946, 0.25, 0.3932]}, "method": {"name": "HSE06 supercell at one k-point, with the atoms held where r²SCAN+rVV10 left them after a search in PBEsol, and corrected for its size", "program": "VASP 6.6.1, with our DFT code for the band gap and the permittivities, and pydefect 0.10.1 for the correction"}, "notes": ["Charges from +4 to −2 were calculated, in a supercell of 50 atoms whose images lie 11.2 Å apart. There, at one mean-value k-point, away from Γ, VASP relaxed 29 defect structures with PBEsol, and then, with r²SCAN+rVV10, the best at each charge that the defect held. A relaxation stops, often at its first step in the second functional, once it is predicted to gain under 4 meV more in the first or 8 meV in the second, and that gain is counted. One that runs out of steps may have up to 50 meV left. The size correction (after Kumagai and Oba) uses a static permittivity of 13 to 20 by axis. Of two sites it is on the one that is lowest at a charge of −2, by 0.26 eV in PBEsol. Its other charges were started only there, and on another site its levels may differ.", "At a charge of 0 or above, the vacancy's holes can bond the anions around it in many ways. So further starting structures brought those anions together, or moved one towards the empty site. The most promising new structures, if any, were also relaxed in r²SCAN+rVV10, and count where it finds them clearly lower. A still lower one isn't ruled out.", "A shallow level's depth isn't the hybrid's own, since the model takes its mass and permittivity from the study in r²SCAN.", "The remaining notes are on the crystal's structure and ground state.", "Without spin–orbit coupling, the gap in r²SCAN+rVV10 of a compound of Pb, Bi or Po can be far wider than the real one, as it is in PbTe and Bi₂Te₃.", "With spin–orbit coupling a gap in r²SCAN+rVV10 is usually too narrow, so it needn't be nearer the real one than the gap without."], "caution": "Some of these results are doubtful; see the notes after them.", "values": {"host_band_gap_eV": 0.84, "stable_charges": [0, -1, -2], "transition_levels": [{"charges": "0/-1", "above_valence_band_eV": 0.0, "below_conduction_band_eV": 0.84, "kind": "shallow acceptor"}, {"charges": "-1/-2", "above_valence_band_eV": 0.03, "below_conduction_band_eV": 0.81, "kind": "shallow acceptor"}]}, "structure": {"cell": {"a": 7.585, "b": 4.484, "c": 9.378, "beta": 106.74}, "sites": [["Sr", "2e", 0.1946, 0.25, 0.3932], ["Sr", "2e", 0.2259, 0.25, 0.9733], ["Zn", "2e", 0.5191, 0.25, 0.74], ["Bi", "2e", 0.6938, 0.25, 0.3014], ["P", "2e", 0.8286, 0.25, 0.8235]], "relaxed_in": "r²SCAN+rVV10", "starting_structure": "a calculated one from the Alexandria database"}, "ground_state": {"method": "r²SCAN+rVV10", "program": "our DFT code", "energy_above_hull_meV_per_atom": 3, "magnetic_order": "none"}, "notes_on_the_results": {"notes": ["VASP then ran HSE06 on three of the defect's structures and on the perfect cell, with the atoms held. Those are the states that were stable in r²SCAN or might become so, and the hybrid hasn't tested any other charge. The valence-band top is the perfect cell's highest level, moved by r²SCAN's step from its k-point to the true top, and the gap of 0.8 eV is HSE06's by our DFT code. These values leave out spin–orbit coupling, which narrows the ground state's gap by 0.14 eV.", "As the Fermi level rises through the gap, the defect's charge goes from 0 to −1, then −2. (0/−1) is shallow: no deeper state of its hole was found, and a hydrogen-like model with a calculated band mass of 0.16 free-electron masses binds it by under 0.01 eV. (−1/−2) is shallow: no deeper state of its hole was found, and a hydrogen-like model with a calculated band mass of 0.16 free-electron masses binds it by roughly 0.03 eV. No positive state was found to be stable in the gap.", "Counting from the valence-band top, the study from r²SCAN+rVV10's energies, in the same gap, has (0/−1) shallow, under 0.01 eV from the valence-band top by a hydrogen-like model; (−1/−2) shallow, about 0.03 eV from the valence-band top by a hydrogen-like model.", "At a charge of −2, its 2 nearest P (at first 3.00 Å away) move about 0.1 Å outwards, its 3 nearest Zn (at first 3.47 to 3.59 Å away) move about 0.05 Å inwards, and its 3 nearest Bi (at first 3.54 to 3.64 Å away) move about 0.05 Å outwards.", "In HSE06 some of the charge is in a band at a charge of −1, so that state is left out.", "These further numbers aren't settled. A state at a charge of −1 isn't counted, since some of the charge is in a band. If it is counted, then by HSE06's own states, at 0, −1 and −2, (−1/−2) lies 0.10 eV inside the valence band. The energy of so spread a hole depends on the cell. At its one k-point, the perfect crystal's highest filled level lies 0.49 eV below the valence-band top, and the hole gains up to 0.09 eV by exchange with itself."], "on_the_method": {"known_error": "This sort of defect wasn't checked systematically, but donors' levels deeper than 0.1 eV were 0.3 eV from measured ones on average, and anion vacancies' 0.5 eV."}}, "run_times": {"this_property": ["Our DFT code, r²SCAN single point, 2 runs (10 atoms): 10 s (36 k-points) and 22 s (120 k-points) on 4 vCPUs (AMD EPYC).", "Our DFT code, r²SCAN single point with band energies (10 atoms, 72 k-points, bands at 134 k-points): 13 s on 16 vCPUs (AMD EPYC).", "Our DFT code, r²SCAN single point with band energies, 2 runs (10 atoms, 72 k-points): 16 s (bands at 16 k-points) and 16 s (bands at 15 k-points) on 4 vCPUs (AMD EPYC).", "Our DFT code, HSE06 single point with band energies (10 atoms, 50 k-points, bands at 1 k-point): 1.7 min on 16 vCPUs (AMD EPYC).", "Our DFT code, r²SCAN single point with band energies (10 atoms, 72 k-points, bands at 4 k-points): 19 s on 4 vCPUs (Intel Xeon).", "Our DFT code, r²SCAN DFPT Γ-point phonons, permittivity and Born charges with their ground state (10 atoms, 120 k-points, further k-points of its own for the field's response): 1.9 min on 16 vCPUs (AMD EPYC).", "pydefect, finite-size charge corrections, 30 runs: 2 to 3 s each on 4 vCPUs, summing to 63 s.", "Its runs, timed or not, include those on the perfect crystal, and the semilocal search for the defect's structures."]}}